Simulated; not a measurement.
{"formula": "FeSe2", "space_group": "Pnnm", "property": "sound speeds, the Debye temperature, and rough estimates of the thermal conductivity", "method": {"name": "Christoffel's equation for sound, starting from the crystal as relaxed in revPBE", "program": "dft", "run_in": "revPBE", "by_quantity": ["Debye temperature, longitudinal speed of sound, transverse speed of sound: revPBE, from the elastic constants"], "in_general": "The elastic constants, from strained cells in the ground state's own method, give the speeds and the Debye temperature. Cahill's model gives the conductivity of a glass, and Slack's formula a rough one for the crystal, with no scattering calculated and the anharmonicity guessed from Poisson's ratio. In our test on 51 measured crystals, with r²SCAN's elastic constants, Slack's was typically off by a factor of 2.6, either way. The ground state's own program gives the stresses. Our own scripts fit the elastic constants to them, and apply the published formulas."}, "structure": {"cell": {"a": 4.832, "b": 5.811, "c": 3.621}, "sites": [["Fe", "2a", 0, 0, 0], ["Se", "4g", 0.218, 0.3678, 0]], "relaxed_in": "revPBE", "starting_structure": "a measured one from the Crystallography Open Database"}, "values": {"longitudinal_sound_speed_of_a_polycrystal_in_km/s": 5.74, "shear_sound_speed_of_a_polycrystal_in_km/s": 3.56, "Debye_mean_of_the_sound_speeds_in_km/s": 3.91, "highest_sound_speed_in_any_direction_in_km/s": 6.24, "lowest_sound_speed_in_any_direction_in_km/s": 3.12, "acoustic_impedance_of_a_polycrystal_in_MRayl": 40.1, "Debye_temperature_from_the_elastic_constants_in_K": 454, "least_lattice_thermal_conductivity_at_300_K_by_Cahill's_model_in_W/(m_K)": 0.96, "lattice_thermal_conductivity_at_300_K_by_Slack's_formula_in_W/(m_K)": 37.5}, "notes_on_the_results": {"notes": ["Sound, from the elastic constants by the DFT code's revPBE: in a polycrystal 5.74 km/s lengthwise and 3.56 in shear, from a bulk modulus of 112 GPa, a shear modulus of 88.7 GPa and a density of 6.98 g/cm³. Its acoustic impedance is 40.1 MRayl.", "The three waves' speeds in km/s are 5.46, 3.89 and 3.75 along a; 6.24, 3.89 and 3.12 along b; 5.62, 3.75 and 3.12 along c. Over all directions they range from 3.12 to 6.24.", "Debye temperature: 454 K, from a mean speed of 3.91 km/s, which is over the single crystal's directions and weights the slowest waves most.", "Cahill's model gives 0.96 W/(m K) at 300 K for the conductivity that its lattice would have as a glass, which is roughly the least that it could have.", "Slack's formula gives 38 W/(m K) at 300 K, for 6 atoms in the primitive cell and a Grüneisen parameter of 1.23, which is only guessed from Poisson's ratio, 0.19. No scattering of phonons was calculated."]}, "run_times": {"this_calculation": ["revPBE relaxation in a fixed cell for the elastic constants, 6 runs (6 atoms, 3,192 k-points, 3 steps): 26 to 67 s each on 16 vCPUs, summing to 5.1 min."]}}